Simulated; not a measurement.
{"formula": "GeV2O4F2", "space_group": "Pnma", "property": "surface energy and band edges", "of": {"face": "(0 1 0)", "termination": "F, with VO at 0.22 Å beneath it as cut"}, "method": {"name": "r²SCAN+U (U = 1 eV on V) on a slab", "program": "dft", "known_error": "Magnets with a gap are untested, and on ten faces of other crystals ionisation energies were on average 0.8 eV too low in r²SCAN and 0.4 eV off in HSE06, and up to 1.7 and 1.1 too low. No slab in those tests had a U."}, "notes": ["The slab was started in the crystal's magnetic order, and no other was tried at the face.", "The band edges are the crystal's own, and leave out the face's states in the gap.", "The moments are sizes, for each element's outermost atoms, however deep those lie. Each is within a sphere whose radius is about 0.4 of its atom's shortest bond, so a change in that bond at the face changes the value by that alone.", "The cut breaks 8.7 V–F (1.94 Å) and 8.7 V–O (2.06 Å) bonds per nm², for the two new faces together.", "The slab is bare and stoichiometric. A learned potential (PET-OMat) chose its cut and starting positions, from which r²SCAN+U relaxed it, with its middle held. A reconstruction may have been missed.", "The remaining notes are on the crystal's structure and ground state.", "In our tests on oxides, the gap in r²SCAN with a U missed measured ones by 0.5 eV on average, and was about as often too wide as too narrow.", "r²SCAN+U can choose the wrong magnetic order, or give one to a crystal that really has none."], "caution": "Some of these results are doubtful; see the notes after them.", "structure": {"cell": {"a": 9.4, "b": 8.972, "c": 4.9}, "sites": [["Ge", "4c", 0.058, 0.25, 0.102], ["V", "8d", 0.1302, 0.5849, 0.4106], ["O", "4c", 0.2418, 0.25, 0.0528], ["O", "4c", 0.4662, 0.25, 0.7136], ["O", "8d", 0.0048, 0.0909, 0.2871], ["F", "8d", 0.2523, 0.5633, 0.0891]], "relaxed_in": "r²SCAN+U (U = 1 eV on V)", "starting_structure": "a measured one from the Crystallography Open Database", "slab": {"atoms": 108, "thickness_A": 26.9, "surface_cell": {"a": 4.9, "b": 9.4, "gamma": 90.0}}}, "values": {"surface_energy_J_per_m2": 1.2, "ionisation_energy_eV": 7.02, "electron_affinity_eV": 5.54, "gap_at_face_eV": 0.84, "filled_surface_states_above_valence_top_eV": 0.63, "tensile_surface_stress_averaged_over_directions_N_per_m": 0.5, "outer_atoms_move_out_from_slab_middle_A": {"F": 0.9}, "moment_within_spheres_of_topmost_atoms_μB": {"V": 1.39}, "their_moment_within_spheres_in_the_crystal_μB": {"V": 1.5}}, "ground_state": {"method": "r²SCAN+U", "program": "dft", "energy_above_hull_meV_per_atom": 0, "magnetic_order": "antiferromagnetic"}, "notes_on_the_results": {"notes": ["Relaxing moves F atoms by up to 1.5 Å, so the values are of a face that has rearranged, and may no longer end as it was cut.", "A calculation of the band edges in HSE06 failed.", "In the slab's middle, the orbitals that have a U started from the crystal's own filling. Near its faces they went on from a thinner slab's, which had started from that too. The free atoms were slightly shaken. Some or all of the outer V ions ended in another filling than the crystal's. The outer ions' other fillings weren't searched, and one may lie lower."]}, "run_times": {"this_property": ["The learned potential PET-OMat, first guess at the structure, which DFT may not use (36 atoms): 10 s on 4 vCPUs (AMD EPYC).", "The learned potential PET-OMat, screening and relaxations of candidate slabs, 4 runs: from 2.6 min (at most 96 atoms, 1 face) to 11 min (at most 200 atoms, 12 faces) on 16 vCPUs, summing to 20 min.", "r²SCAN+U relaxation in a fixed cell, 9 runs (spin-polarised): from 1.7 min (36 atoms, 40 k-points, 6 steps) to 21 min (108 atoms, 15 k-points, cell with vacuum, 8 steps) on 16 vCPUs, summing to 53 min.", "r²SCAN+U single point, 11 runs (spin-polarised): from 18 s (36 atoms, 45 k-points) to 13 min (108 atoms, 18 k-points, cell with vacuum) on 16 vCPUs, summing to 24 min.", "r²SCAN+U single point with band energies, 3 runs (spin-polarised): from 17 s (36 atoms, 45 k-points, bands at 1 k-point) to 7.0 min (108 atoms, 18 k-points, bands at 22 k-points, cell with vacuum) on 16 vCPUs (AMD EPYC), summing to 13 min.", "HSE06 single point (36 atoms, 45 k-points, spin-polarised): 3.0 min on 16 vCPUs (AMD EPYC).", "HSE06 single point, with its SCF unconverged, 2 runs (72 atoms, spin-polarised, cell with vacuum): 6.9 min (3 k-points) and 20 min (8 k-points) on 16 vCPUs (AMD EPYC).", "HSE06 single point, unfinished (72 atoms, 8 k-points, spin-polarised, cell with vacuum): 15 h on 16 vCPUs (Intel Xeon).", "HSE06 single point (72 atoms, 3 k-points, spin-polarised, cell with vacuum): 2.3 h on 16 vCPUs (AMD EPYC).", "Together these used 314 vCPU-hours.", "These runs were for 3 cuts of its faces together."]}}